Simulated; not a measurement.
{"formula": "Cs2SnIBrCl2", "space_group": "I4mm", "property": "spin–orbit splittings at the band edges", "method": {"name": "r²SCAN with spin–orbit coupling", "program": "dft", "known_error": "In our tests on 11 semiconductors with no atom heavier than tellurium, r²SCAN's split-off energies were typically 5% under the measured ones (in Carrier and Wei, arXiv:cond-mat/0403409), while its gaps are usually too narrow, and its spin splittings have had only one test against measurement (Sakano et al., arXiv:1205.3005)."}, "notes": ["The bands, and so the gap, were made self-consistent with spin–orbit coupling, with no atom moved.", "Coordinates of k are in the reciprocal axes of the conventional cell.", "The remaining notes are on the crystal's structure and ground state.", "The gap of a halide in r²SCAN+rVV10 is typically 25 to 35% too narrow, by our tests.", "With spin–orbit coupling a gap in r²SCAN+rVV10 is usually too narrow, so it needn't be nearer the real one than the gap without."], "structure": {"cell": {"a": 5.534, "c": 18.399}, "sites": [["Cs", "2a", 0, 0, 0], ["Cs", "2a", 0, 0, 0.2648], ["Sn", "2a", 0, 0, 0.6239], ["I", "2a", 0, 0, 0.7986], ["Br", "2a", 0, 0, 0.4664], ["Cl", "4b", 0, 0.5, 0.1272]], "relaxed_in": "r²SCAN+rVV10", "starting_structure": "a calculated one from the Open Quantum Materials Database"}, "values": {"r²SCAN_gap_without_the_coupling_eV": 1.66, "r²SCAN_gap_with_the_coupling_eV": 1.49, "valence_top_at": "zone-boundary point k = (0.5, 0.5, 0)", "conduction_bottom_at": "zone-boundary point k = (0.5, 0.5, 0)", "valence_spin_splitting_meV": 0, "valence_spin_splitting_coefficient_α_eV_Å": 0.06, "conduction_spin_splitting_meV": 0, "conduction_spin_splitting_coefficient_α_eV_Å": "under 0.05"}, "ground_state": {"method": "r²SCAN+rVV10", "program": "dft", "energy_above_hull_meV_per_atom": 7, "magnetic_order": "none"}, "notes_on_the_results": {"notes": ["Without the coupling, neither edge is a threefold level that lies clear of the other bands, so no split-off energy is given.", "Spins at the valence edge: the band's two branches lie within 1 meV of each other. Near the zone-boundary point k = (0.5, 0.5, 0) they part by 2αk, with a linear coefficient α of 0.06 eV Å along [1 1 0], 0.05 along [1 −1 0], and next to nothing at right angles to both. The spins circle round the point at right angles to k, in Rashba's pattern. Their component along any one axis makes up at most 58% of their squared length, with each direction of k weighted by its splitting squared. The points that are equivalent to it, or nearly, have other axes, and over them all the share is 50%. Rashba's pattern makes up 99% of the spins' squared length, with the same weights.", "Spins at the conduction edge: the band's two branches lie within 1 meV of each other. Near the zone-boundary point k = (0.5, 0.5, 0) they have no splitting that is linear in k, or one with a coefficient under 0.05 eV Å."]}, "run_times": {"this_property": ["r²SCAN single point, 2 runs (7 atoms): 6 s (32 k-points) and 10 s (147 k-points) on 4 vCPUs (AMD EPYC).", "r²SCAN single point with band energies, 2 runs (7 atoms, 32 k-points): 17 s (bands at 51 k-points) and 19 s (bands at 16 k-points) on 4 vCPUs (Intel Xeon).", "r²SCAN+SOC single point with band energies (7 atoms, 32 k-points, with a search for the band edges over many further k-points): 49 s on 16 vCPUs (Intel Xeon).", "Together these used 17 vCPU-minutes."]}}